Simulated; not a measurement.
{"formula": "Rb2LiCrBr6", "space_group": "P-3m1", "property": "altermagnetism and spin splitting", "method": {"name": "r²SCAN+U+rVV10 (U = 1 eV on Cr)", "program": "dft", "known_error": "Its classing of a given order agreed with a second analysis for all 137 antiferromagnets in our tests, so it is as sure as the calculated order and structure."}, "notes": ["These values belong to the calculated collinear order, which may well not be the real one, and another order would have others.", "The remaining notes are on the crystal's structure and ground state.", "In our tests on five chlorides and bromides, the gap in r²SCAN with a U was up to 1.5 eV too narrow.", "r²SCAN+U+rVV10 can choose the wrong magnetic order, or give one to a crystal that really has none."], "values": {"is_altermagnet": false, "largest_spin_moment_within_a_sphere_μB": 2.9}, "structure": {"cell": {"a": 7.294, "c": 6.29}, "sites": [["Rb", "2d", "1/3", "2/3", 0.2646], ["Li", "1a", 0, 0, 0], ["Cr", "1b", 0, 0, 0.5], ["Br", "6i", 0.1626, 0.8374, 0.733]], "relaxed_in": "r²SCAN+U+rVV10 (U = 1 eV on Cr)", "starting_structure": "a calculated one, made by putting other elements into a structure from the Materials Project or the Crystallography Open Database and relaxing it with the learned potential PET-OMat"}, "ground_state": {"method": "r²SCAN+U+rVV10", "program": "dft", "energy_above_hull_meV_per_atom": 0, "magnetic_order": "antiferromagnetic"}, "notes_on_the_results": {"notes": ["In the calculated order, spins are opposed in all of the Cr–Cr pairs at 6.29 Å and in 2/3 at 7.29 Å. The real crystal's pattern can be another.", "It isn't an altermagnet, since a translation takes one spin's atoms to the other's, which makes the two spins' bands the same at every k-point. None of the orders that were searched is one."]}}